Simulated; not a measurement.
{"formula": "LaGeO3Cl", "space_group": "C2/m", "property": "spin–orbit splittings at the band edges", "method": {"name": "r²SCAN with spin–orbit coupling", "program": "dft", "known_error": "In our tests on 11 semiconductors with no atom heavier than tellurium, r²SCAN's split-off energies were typically 5% under the measured ones (in Carrier and Wei, arXiv:cond-mat/0403409), while its gaps are usually too narrow, and its spin splittings have had only one test against measurement (Sakano et al., arXiv:1205.3005)."}, "notes": ["The bands, and so the gap, were made self-consistent with spin–orbit coupling, with no atom moved.", "The crystal has an inversion, which with time reversal keeps every level twofold, so no band's spins are split.", "Coordinates of k are in the reciprocal axes of the conventional cell.", "The remaining notes are on the crystal's structure and ground state.", "The gap in r²SCAN is typically 20 to 30% too narrow, by our tests."], "structure": {"cell": {"a": 9.488, "b": 4.008, "c": 10.577, "beta": 105.13}, "sites": [["La", "4i", 0.2156, 0, 0.2131], ["Ge", "4i", 0.3725, 0, 0.5487], ["O", "4i", 0.1717, 0, 0.4531], ["O", "4i", 0.3466, 0, 0.7142], ["O", "4i", 0.4259, 0, 0.3895], ["Cl", "4i", 0.1143, 0, 0.9041]], "relaxed_in": "r²SCAN", "starting_structure": "a calculated one, made by putting other elements into a structure from the Materials Project or the Crystallography Open Database and relaxing it with the learned potential PET-OMat"}, "values": {"r²SCAN_gap_without_the_coupling_eV": 4.66, "r²SCAN_gap_with_the_coupling_eV": 4.66, "valence_top_at": "near k = (0.01, 0.37, −0.5)", "conduction_bottom_at": "Γ", "valence_spin_splitting_meV": 0, "valence_spin_splitting_coefficient_α_eV_Å": 0, "conduction_spin_splitting_meV": 0, "conduction_spin_splitting_coefficient_α_eV_Å": 0}, "ground_state": {"method": "r²SCAN", "program": "dft", "energy_above_hull_meV_per_atom": 60, "magnetic_order": "none"}, "notes_on_the_results": {"notes": ["Without the coupling, neither edge is a threefold level that lies clear of the other bands, so no split-off energy is given."]}, "run_times": {"this_property": ["r²SCAN+SOC single point with band energies (12 atoms, 48 k-points, with a search for the band edges over many further k-points): 14 s on 16 vCPUs (Intel Xeon)."]}}